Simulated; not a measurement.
{"formula": "SrZn2MnF8", "space_group": "I-4", "property": "band gap and magnetic moments under pressure", "method": {"name": "r²SCAN+U (U = 1.7 eV on Mn), from cells of slightly less and more volume with the shape and atoms relaxed, at 0 K", "program": "dft", "known_error": "In our tests of r²SCAN on nine mostly stiff crystals without moments, the gap's dE/d ln V was on average 1.0 eV from the measured one and its dE/dP 7 meV per GPa, though a soft crystal's error per GPa can be many times that, and those tests say nothing of a magnet's slopes."}, "notes": ["The remaining notes are on the crystal's structure and ground state.", "In our tests on five chlorides and bromides, the gap in r²SCAN with a U was up to 1.5 eV too narrow. We have tested no fluoride, whose gap may be several eV too narrow.", "r²SCAN+U can choose the wrong magnetic order, or give one to a crystal that really has none."], "caution": "Some of these results are doubtful; see the notes after them.", "values": {"gap_slope_with_pressure_meV_per_GPa": -6.4, "gap_slope_with_log_volume_eV": 0.51, "least_direct_gap_slope_with_log_volume_eV": 0.64, "log_moment_slope_with_log_volume": 0.0, "hydrostatic_bulk_modulus_GPa": 79.0}, "structure": {"cell": {"a": 5.276, "c": 11.105}, "sites": [["Sr", "2a", 0, 0, 0], ["Zn", "2b", 0, 0, 0.5], ["Zn", "2c", 0, 0.5, 0.25], ["Mn", "2d", 0, 0.5, 0.75], ["F", "8g", 0.1612, 0.2614, 0.5934], ["F", "8g", 0.1925, 0.7601, 0.1695]], "relaxed_in": "r²SCAN+U (U = 1.7 eV on Mn)", "starting_structure": "a calculated one from the Alexandria database"}, "ground_state": {"method": "r²SCAN+U", "program": "dft", "energy_above_hull_meV_per_atom": 44, "band_gap_eV": 4.05, "magnetic_order": "ferromagnetic", "kind_of_order_is_decided_in_this_method": false}, "notes_on_the_results": {"notes": ["With 2% less and more volume (steps of 0.02 in ln V), and the shape and atoms relaxed, in the same magnetic order, the pressure changes by +1.64 and −1.52 GPa, which is a bulk modulus of 79.0 GPa. Each 1% of volume changes a by 0.28% and c by 0.43%.", "The r²SCAN+U gap changes by −10 meV when squeezed and by +11 meV when stretched, so dE/d ln V is 0.51 eV and dE/dP is −6.4 meV per GPa.", "The least direct gap changes by −13 meV when squeezed and by +12 meV when stretched, so its dE/d ln V is 0.64 eV and its dE/dP is −8.1 meV per GPa.", "The integral of the spin density's size, which is 0.42 μB per atom, changes by 0.00% when squeezed and by 0.00% when stretched, so d ln m/d ln V is 0.00. The net moment doesn't change.", "A slope of under 1 eV in the volume is within the method's error, so even its sign is unsure.", "The remaining notes are on the crystal's structure and ground state.", "The magnetic order is undecided, since the lowest states are too close to rank with confidence.", "The gap depends on the order: in r²SCAN+U and on the same k-points, another state, with opposed spins and no net moment, has a gap that is 0.20 eV wider."]}, "run_times": {"this_property": ["r²SCAN+U relaxation in a fixed cell, 5 runs (12 atoms, 245 k-points, spin-polarised): from 13 s to 31 s (both of those: 1 step) on 16 vCPUs, summing to 1.8 min.", "r²SCAN+U single point with band energies, 3 runs (12 atoms, 245 k-points, bands at 26 k-points, spin-polarised): 12 s each on 16 vCPUs (AMD EPYC), summing to 36 s.", "Together these used 38 vCPU-minutes."]}}